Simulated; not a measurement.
{"formula": "Zn4SeS3", "space_group": "R3m", "property": "piezoelectric response", "method": {"name": "r²SCAN, from the Berry phases and stresses of strained cells, the Born charges and the vibrations at Γ, at 0 K", "program": "dft", "known_error": "In our tests of r²SCAN on three crystals like wurtzite, d₃₃ was 2 to 20% from the measured one, and a soft crystal's coefficients, or those whose electrons' and atoms' parts largely cancel, can be much further off."}, "notes": ["The coefficients are the independent ones of one domain, in Voigt's notation, with x along a and y in the plane of a and b. e is for a held strain, and d for a free crystal.", "The remaining notes are on the crystal's structure and ground state.", "The gap in r²SCAN is typically 20 to 30% too narrow, by our tests."], "caution": "Some of these results are doubtful; see the notes after them.", "structure": {"cell": {"a": 3.859, "c": 37.837}, "sites": [["Zn", "3a", 0, 0, 0], ["Zn", "3a", 0, 0, 0.2445], ["Zn", "3a", 0, 0, 0.4963], ["Zn", "3a", 0, 0, 0.748], ["Se", "3a", 0, 0, 0.3092], ["S", "3a", 0, 0, 0.0615], ["S", "3a", 0, 0, 0.558], ["S", "3a", 0, 0, 0.8097]], "relaxed_in": "r²SCAN", "starting_structure": "a calculated one from the Alexandria database"}, "values": {"largest_longitudinal_e_C_per_m2": 0.12, "largest_longitudinal_d_pC_per_N": 1.2, "largest_shear_d_pC_per_N": 1.9, "size_of_hydrostatic_d_pC_per_N": 0.2, "largest_longitudinal_g_mV_m_per_N": 15.3, "largest_thickness_coupling_k2_percent": 0.1, "largest_shear_thickness_coupling_k2_percent": 0.2, "largest_clamped_film_e31f_C_per_m2": 0.09, "largest_harvesting_figure_GPa": 0.1, "e_C_per_m2": {"e15": -0.05, "e22": 0.07, "e31": -0.04, "e33": 0.12}, "d_pC_per_N": {"d15": -1.1, "d22": 0.7, "d31": -0.5, "d33": 1.2}, "elastic_constants_GPa": {"C11": 129, "C12": 51.7, "C13": 43.2, "C33": 139, "C44": 29.5, "C14": 12.6}}, "ground_state": {"method": "r²SCAN", "program": "dft", "energy_above_hull_meV_per_atom": 10, "magnetic_order": "none"}, "notes_on_the_results": {"notes": ["The longitudinal e is largest in size along c, at +0.12 C/m². Of that, −0.77 comes from the electrons with the atoms held, and +0.89 from the atoms' shifts, to which the vibration at 290 cm⁻¹ (69% S and 25% Zn, by kinetic energy) gives +0.46.", "A plate's most nearly longitudinal thickness vibration has a coupling k² of up to 0.1%, with the plate's normal along c. Along it, the static permittivity with the cell held is 8.8, and the stiffness against stretching is 139 GPa. A shear thickness vibration's k² is up to 0.2%, with the normal along (x, y, z) = (0.00, −0.58, 0.81). Its motion is along (x, y, z) = (0.00, 0.81, 0.58), with an e of 0.09 C/m² in size and a stiffness at zero field of 47.7 GPa. The static permittivity along that normal is 8.8.", "In a film that its substrate holds in the plane, the transverse coefficient e₃₁,f, which is the charge on its faces for a stretch in the plane, is up to 0.09 C/m² in size, with the film's normal along (x, y, z) = (0.00, 0.82, 0.57). With that normal, e₃₁,f is +0.09 C/m² for a stretch along (x, y, z) = (0.00, −0.57, 0.82), against −0.08 for one across that. Of the +0.09, −0.67 comes from the electrons with the atoms held, and +0.76 from the atoms' shifts. The harvesting figure e₃₁,f²/ε is up to 0.1 GPa, with the normal along (x, y, z) = (0.00, 0.82, 0.57), where the film's relative permittivity is 8.8.", "In size, the largest longitudinal d is 1.2 pC/N, along c. The largest voltage coefficient g of a plate with electrodes on its faces, which is d over the free crystal's permittivity, both along its normal, is 15.3 mV m/N, along c. The largest shear coefficient of any cut is 1.9 pC/N in size, with the field along (x, y, z) = (0.00, −0.57, 0.82), and the shear in a plane that contains the field. The hydrostatic coefficient, which is the polarisation that an equal pressure on all sides gives, is 0.2 pC/N in size. For a field along the polar axis, in whichever sense gives the larger result, the least of the three principal strain coefficients is −0.5 pC/N. That is no further from zero than its error of 0.8 pC/N, so its sign isn't settled.", "The electrons' and the atoms' parts largely cancel, so e and the figures that follow from it are rough."]}, "run_times": {"this_property": ["r²SCAN DFPT Γ-point phonons, permittivity and Born charges with their ground state (8 atoms, 98 k-points, 392-point k-mesh for the density and further k-points of its own for the field's response): 34 s on 16 vCPUs (AMD EPYC).", "r²SCAN single point with Berry-phase polarisation, 5 runs (8 atoms, 7×7×7 k-mesh): 31 to 61 s each on 4 vCPUs (AMD EPYC), summing to 4.2 min.", "Together these used 26 vCPU-minutes."]}}